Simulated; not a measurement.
{"fragment": "CoCl", "formula": "CoCl", "covered_by": "Co*, 6 in the cell, or 5.4 a nm²", "face": "CoSi₂(111)", "about": "Part of a network of reactions for the thermal atomic layer deposition of CoSi2 on itself. The slab was cut from the crystal at rev-vdW-DF2's lattice (a = 5.349 Å), and is 10.7 Å thick, with its lowest 50% of atoms held and Si outermost. In rev-vdW-DF2 it had the lowest surface energy of 18 endings of 9 low-index faces that aren't polar, each in its smallest cell, at chemical potentials midway between those of the film's equilibria with its two neighbouring solids. In rev-vdW-DF2's tests of this slab with Cl, CO and an adatom, a finer k-mesh than the energies' moved an energy of adsorption by up to 0.02 eV (1.6%), a wider cell (where the site was the same) by 0.01 eV (1.2%), and more held layers by 0.09 eV (7.5%), where the percentages are of those energies' mean size.", "method": "Plane-wave PAW DFT in our DFT code. rev-vdW-DF2 made the structures and vibrations, from starts that learned potentials proposed, and r²SCAN+rVV10, optB88-vdW and RPBE are single points on those structures. optB88-vdW is close kin to rev-vdW-DF2, so their agreement shows little. RPBE has no dispersion, so it binds large fragments too weakly, to the slab and to each other. A star marks what is adsorbed. Energies are electronic, with no zero-point energy unless they say so. PET-MAD ran with D3 dispersion. The slab is Co36Si72, with its lowest 54 atoms held, in a cell of 1.12 nm² by 27.5 Å, with a dipole correction. Its k-mesh is 2×2 shifted for structures and 3×3 shifted for energies, which are extrapolated from a Gaussian smearing of 0.2 eV. Each energy had a search for lower electronic states. rev-vdW-DF2's also tested for a magnet, and the other methods have spin only where it found one. But r²SCAN+rVV10, which favours magnets, was tried with spin on this layer in any case. In a bond or a structure the slab's atoms are marked (s) and the layer's (l), and z is from the slab's highest atom under the layer alone. Atoms count as bonded within 1.22 times the sum of their covalent radii plus 0.1 Å, and hollows of different stacking aren't told apart. Wavenumbers are with the slab held still, so by the reduced mass the stretch of a bond to one of its atoms is too low, by up to about half where that atom is much the lighter. The layer is held still too, so the stretch of a heavy atom's bond to one of its light atoms can be several times too low. The layer serves as the surface. Its atoms stay near their places in the lowest arrangement found in which all touch the slab, and none of the slab's moves by over about 1.8 Å. Each energy is taken against that layer alone. Whatever the equation names is added to the whole layer. Whether such a layer would form, or last at a process's temperature, isn't tested here.", "the_layer_alone_in_rev-vdW-DF2": {"copies_by_their_bonds": {"Co to 3 Co and 4 Si": 6}}, "known_errors": ["Against 9 binding energies of H, O and small molecules on Ru, Rh and Ir, derived from measurements, the mean absolute error was 0.33 eV (29% of the mean size) in rev-vdW-DF2, 0.49 (43%) in r²SCAN+rVV10, 0.33 (29%) in optB88-vdW and 0.29 (25%) in RPBE. In rev-vdW-DF2, all of them were too strong. RPBE's error is mostly that of NH₃ and two alkanes, which it binds too weakly or not at all. In rev-vdW-DF2, 7 differences between them of over 0.2 eV (0.61 on average) were 25% off, and 100% had the right sign. So rev-vdW-DF2 missed our pass mark (0.2 eV and 25%, with differences under 50% off and 85% right in sign). Trends between faces are barely tested. No measured case had a halogen, a precursor or a large ligand, or was on Mo or a compound.", "In all 26 whole reactions that were checked against tabulated enthalpies (of metal halides, carbonyls and RuO₄), all four methods put the way from the gaseous precursor to the film too far uphill, by a mean 1.6 to 1.9 eV a molecule (47% to 57% of the mean size). Their spread doesn't show this error, and how it's shared among the steps is unknown.", "That check is of clean faces. Among spectators only two values were checked, water's binding among O on Ru and CO's barrier to burning among O on Rh (with 0.44 of a layer, against the measured 0.5), and the mean absolute error was 0.18 eV (20% of the mean size) in rev-vdW-DF2, 0.33 (37%) in r²SCAN+rVV10, 0.18 (21%) in optB88-vdW and 0.27 (30%) in RPBE. These are too few for a pass.", "A lower arrangement may exist. A fragment that is no step's reactant has seldom had such a start.", "Of 161 random states and tops on covered faces, a search twice as long from another seed found one lower by over 0.1 eV for 29 (18%), by 1.12 eV at most, and only a higher one for 25. It found one for 1 of the 2 that had none.", "In 14 random cases with no spin in the narrower cells, VASP's r²SCAN+rVV10 gave the saddles' heights over their two ends within 0.008 eV of this program's on average (1.0% of their mean size), and 0.04 eV at worst."], "search": "The learned potential PET-MAD relaxed 40 starts, and then 16 changes to the lowest. Another learned potential relaxed the lowest again, with more starts. DFT relaxed 4 of the proposed structures.", "reaction": "Co(solid) + HCl(g) → CoCl* + 0.5 H2(g)", "its_energy_eV": {"covered": {"rev-vdW-DF2": -1.15, "r²SCAN+rVV10": -1.3, "optB88-vdW": -1.19, "RPBE": -0.94, "range": "0.36 eV, 31% of their mean size (0.15 eV without RPBE)", "signs": "agree"}, "clean": {"rev-vdW-DF2": -1.17, "r²SCAN+rVV10": -1.05, "optB88-vdW": -1.18, "RPBE": -0.95}}, "rise_from_the_clean_face_eV": {"rev-vdW-DF2": 0.02, "r²SCAN+rVV10": -0.24, "optB88-vdW": -0.01, "RPBE": 0.01, "range": "0.26 eV, of values near zero (0.26 eV without RPBE)", "signs": "too near zero to tell"}, "in_rev-vdW-DF2": {"bonded": "Co to 4 Co and 3 Si; Cl to 1 Co", "bonded_on_the_clean_face": "Co to 3 Co and 4 Si; Cl to 1 Si", "bonds_to_the_slab_Å": {"Co1–Co(s)": [2.41], "Co1–Co(l)": [2.44, 2.45, 2.46], "Co1–Si(s)": [2.51, 2.61, 2.62], "Cl2–Co(l)": [2.33]}, "own_bonds_Å": {"Co1–Cl2": 2.2}, "bader_charge_e": -0.23, "bader_charges_e": {"Co1": 0.28, "Cl2": -0.51}, "work_function_eV": {"the_layer_alone": 4.79, "with_it": 5.05}, "moment_of_the_cell_μB": 2.62, "wavenumbers_cm-1": "66 112 129 163 191 329", "structure_Å": "Co1 0.00 0.00 1.36; Cl2 1.51 0.86 2.70; Co(s) 0.02 0.01 -1.05; Si(s) -1.94 -1.12 0.23; Si(s) 1.93 -1.09 -0.03; Si(s) 0.03 2.21 -0.02; Co(l) 0.02 -2.20 0.29; Co(l) 1.97 1.13 0.44; Co(l) -1.89 1.11 0.29"}, "doubts": ["Some of these results are doubtful; see the notes after them."], "notes_on_the_results": {"doubts": ["The layer alone has a moment in r²SCAN+rVV10 that differs from rev-vdW-DF2's by over 2 μB, so that energy may include the slab's own magnetism."]}, "run_times": ["a search for a fragment's layers with the learned potential PET-MAD (134 atoms): 1,951 s on 16 vCPUs (AMD EPYC).", "anneals by molecular dynamics, and relaxations with a learned potential, and not DFT (114 atoms): 98 s on one shared H100.", "relaxations with a learned potential, and not DFT, 2 runs (114 to 116 atoms): 1 to 3 s each on one shared H100.", "rev-vdW-DF2 relaxation of a slab in our DFT code, 9 runs (114 to 116 atoms): 74 to 447 s each on 16 vCPUs (AMD EPYC, Intel Xeon).", "rev-vdW-DF2 single point on a slab in our DFT code, with a search for lower electronic states, 2 runs (114 atoms): 68 to 420 s each on 16 vCPUs (AMD EPYC, Intel Xeon).", "a search for a fragment's poses with the learned potential PET-MAD (116 atoms): 229 s on 16 vCPUs (AMD EPYC).", "r²SCAN+rVV10 single point on a slab in our DFT code, with a search for lower electronic states (114 atoms): 173 s on 16 vCPUs (AMD EPYC).", "optB88-vdW single point on a slab in our DFT code, with a search for lower electronic states (114 atoms): 67 s on 16 vCPUs (AMD EPYC).", "RPBE single point on a slab in our DFT code, with a search for lower electronic states (114 atoms): 55 s on 16 vCPUs (AMD EPYC).", "r²SCAN+rVV10 single point on a slab in our DFT code, with a search for lower electronic states, 2 runs (114 to 116 atoms): 503 to 2,573 s each on 32 vCPUs (Intel Xeon).", "rev-vdW-DF2 single point on a slab in our DFT code, with a search for lower electronic states (116 atoms): 309 s on 32 vCPUs (Intel Xeon).", "rev-vdW-DF2 force constants of an adsorbate by finite differences in our DFT code (116 atoms): 478 s on 16 vCPUs (Intel Xeon).", "optB88-vdW single point on a slab in our DFT code, with a search for lower electronic states (116 atoms): 265 s on 32 vCPUs (Intel Xeon).", "RPBE single point on a slab in our DFT code, with a search for lower electronic states (116 atoms): 212 s on 32 vCPUs (AMD EPYC)."]}